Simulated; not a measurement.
{"formula": "Y3CoZn", "space_group": "P-1", "property": "relaxed structure and formation energy", "method": {"name": "r²SCAN", "program": "dft", "known_error": "On magnetic metals in our tests, it missed measured formation enthalpies by 0.08 eV per atom and volumes by 2% on average. Its competing phases and elements may have used any of our builds. Put on one zero, their energies agreed within 0.13 meV per atom in nine of ten, but about one magnetic run in fifty ended in another state."}, "notes": ["A learned potential took the relaxation's first steps, and DFT finished it. No distortion of lower symmetry was looked for, except any that an order of spins or orbitals brings, so the crystal may be unstable against one.", "The hull is built from a list of measured and predicted phases of these elements, in the same method. Most of those were relaxed by a learned potential and then loosely by DFT, which in a few left the potential's cell as it was.", "In our tests the cohesive energies of 22 transition metals missed by 0.4 eV per atom on average, and a compound carries its elements' errors in proportion.", "The states at the Fermi level are averaged over about 0.1 eV.", "A label such as Y1 counts that element's sites, in the structure's order.", "The formation energy is relative to hcp Y (ferromagnetic in r²SCAN, unlike the real metal; the moments lower that metal by about 40 meV per Y atom), ferromagnetic fcc Co (lower in r²SCAN than its usual form) and hcp Zn.", "Our list of phases has no other structure of this formula, so none was compared.", "r²SCAN puts the magnetic metals Cr, Fe and Co too low in energy beside many of their compounds, so one that has been made can seem unstable, most of all where that element is among its competing phases. In our tests, the formation energies of CoSb, Co₂P, Zr₂Co, HfCo₂, FeGe, FeSi and Cr₃Si lay about 0.1 to 0.2 eV per atom above measured ones, but those of Pt's alloys with Cr or Fe (CrPt₃, FePt, FePt₃ and Fe₃Pt) lay about as far below.", "r²SCAN can give a metal moments that are too large, or that the real one lacks, and can choose the wrong order."], "values": {"formation_energy_eV_per_atom": -0.139, "energy_above_hull_meV_per_atom": 71, "cohesive_energy_eV_per_atom": 3.85, "band_gap_eV": 0.0, "states_at_fermi_level_per_eV_per_atom": 0.71, "unenhanced_sommerfeld_coefficient_mJ_per_K2_per_mol_of_atoms": 1.67, "density_g_per_cm3": 5.38, "volume_Å3_per_atom": 24.14, "magnetic_order": "antiferromagnetic", "kind_of_order_is_decided_in_this_method": true, "net_moment_μB_per_formula_unit": 0.0, "dimensions_of_bonding": 3, "is_polar": false, "nearest_neighbours_Å": {"Co–Co": 2.22, "Zn–Zn": 2.57, "Y–Co": 2.77}, "neighbours": {"Y1": "3 Co (1 at 2.82, 1 at 2.84 and 1 at 2.99 Å), 2 Zn at 3.02 and 3.29 Å and 6 Y at 3.42 to 3.63 Å", "Y2": "2 Co at 2.82 and 3.12 Å, 3 Zn (1 at 3.06, 1 at 3.07 and 1 at 3.20 Å) and 6 Y at 3.46 to 3.67 Å", "Y3": "2 Co at 2.77 and 2.83 Å, 2 Zn at 3.11 and 3.24 Å and 7 Y at 3.42 to 3.67 Å", "Co": "1 Co at 2.22 Å and 7 Y at 2.77 to 3.12 Å", "Zn": "1 Zn at 2.57 Å and 7 Y at 3.02 to 3.29 Å"}, "lowest_mixture_of_other_formulas": [{"formula": "Y2Zn", "space_group": "Pnma", "share_of_atoms": 0.6, "formation_energy_eV_per_atom": -0.273, "structure_is_from": "OQMD"}, {"formula": "YCo", "space_group": "R-3m", "share_of_atoms": 0.4, "formation_energy_eV_per_atom": -0.116, "structure_is_from": "the Materials Project"}], "energy_above_that_mixture_meV_per_atom": 71}, "structure": {"cell": {"a": 5.479, "b": 6.22, "c": 8.157, "alpha": 73, "beta": 81.84, "gamma": 65.26}, "sites": [["Y", "2i", 0.0183, 0.1717, 0.1318], ["Y", "2i", 0.336, 0.1936, 0.6649], ["Y", "2i", 0.3573, 0.4792, 0.232], ["Co", "2i", 0.4663, 0.8428, 0.9844], ["Zn", "2i", 0.1442, 0.773, 0.5088]], "relaxed_in": "r²SCAN", "before_relaxation": {"source": "a calculated one from the Alexandria database", "space_group": "P-1", "cell": {"a": 5.555, "b": 6.224, "c": 8.084, "alpha": 72.88, "beta": 81.7, "gamma": 64.57}, "sites": [["Y", "2i", 0.0263, 0.1703, 0.1299], ["Y", "2i", 0.3313, 0.1956, 0.6733], ["Y", "2i", 0.3697, 0.4736, 0.2274], ["Co", "2i", 0.4614, 0.8365, 0.9863], ["Zn", "2i", 0.1487, 0.7694, 0.5058]]}}, "run_times": {"relaxation_and_ground_state": ["The learned potential PET-OMat, first guess at the structure, which DFT may not use (10 atoms): 9 s on 4 vCPUs (AMD EPYC).", "r²SCAN single point (10 atoms, 48 k-points, spin-polarised): 29 s on 4 vCPUs (AMD EPYC).", "r²SCAN single point, 20 runs: from 9 s (10 atoms, 196 k-points, light settings) to 91 s (20 atoms, 98 k-points, spin-polarised, light settings) on 16 vCPUs (AMD EPYC), summing to 16 min.", "r²SCAN relaxation, 2 runs (spin-polarised): 53 s (10 atoms, 168 k-points, 7 steps) and 2.9 min (20 atoms, 96 k-points, 6 steps) on 16 vCPUs (AMD EPYC).", "r²SCAN single point with band energies (20 atoms, 200 k-points, bands at 280 k-points, spin-polarised): 2.6 min on 16 vCPUs (AMD EPYC).", "Together these used 6.0 vCPU-hours."]}}